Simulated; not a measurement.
{"conductor": "WSi2 (C11b)", "boundary": "(411) twin boundary", "disorientation_deg": 30, "series": ["The resistance of grain boundaries in WSi2 (C11b): twins by 180° about the boundary's normal", "The resistance of the (411) twin boundary in C11b conductors"], "method": "Landauer transmission at zero bias between two semi-infinite perfect crystals, from plane-wave PAW DFT in our DFT code, in r²SCAN, PBEsol, LAK (the meta-GGA of Lebeda, Aschebrock and Kümmel) and PBEsol+SOC (with spin–orbit coupling), all on one structure. The junction's potential comes from a slab of 267 atoms, with about 25 Å or more of each crystal, k-points that span 38 Å or more, a Gaussian smearing of 0.1 eV and no search for lower electronic states. In r²SCAN, PBEsol and PBEsol+SOC the program then solved that slab again with Fermi–Dirac occupations at 300 K, on k-points that it chose for an error of 1% in the resistance (608 inequivalent ones in r²SCAN, where the table of runs counts the first run's). Each crystal's potential comes from a bulk run of its own. The plane waves fade out smoothly around 330 eV in r²SCAN, 330 eV in PBEsol, 570 eV in LAK and 330 eV in PBEsol+SOC. The conductance per area, G, is averaged over the electrons' energies at 300 K, with the atoms at rest, and is summed over 1,195 inequivalent k-points in r²SCAN, which the program refined. With G₁ and G₂ the perfect crystals' ballistic conductances, the specific resistance is 1/G − (1/G₁ + 1/G₂)/2, a formula that takes the arriving electrons' directions to be randomised. 1 fΩ m² is 10⁻¹⁵ Ω m². In LAK we left out the program's second self-consistent run, at 300 K and on refined k-points.", "structure_found_by": "The clean boundary is flat, ordered and at 0 K. 1,222 trials on interatomic potentials, ranked by the learned potential PET-MAD, proposed its forms, at the crystal's own composition. r²SCAN relaxed the best in a periodic bicrystal, whose boundaries are about 13 Å apart, and this is the lowest that ended soundly, or the simplest that ties with it. It was then set between two perfect crystals at r²SCAN's lattice, which were held at the offset of that bicrystal's grains, and r²SCAN relaxed the 19 Å between them again, in a slab with about 7 Å or more of each.", "tests": "On 15 ordered grain boundaries in 11 conductors, 25 Å of each crystal in the slab changed the resistance by at most 0.5%. Relaxing a region about 10 Å thicker around each of those boundaries changed its resistance by at most 2%. As a second code, SIESTA with TBtrans repeated 200 of our smaller ordered boundaries in PBEsol, on the same structures and by the same formula. Of those, 95 had a guest, and 183 were drawn at random. It gave no result on 2 more. Our DFT code's whole resistance differed from SIESTA's by a median 1.3%, and by at most 20%.", "lab_check": "We found no usable measurement of the resistance of a boundary or fault in such a compound. On elemental metals' clean boundaries this method missed its lab check, as in earlier studies, since real polycrystals resisted up to several times as much.", "doubts": ["Some of these results are doubtful; see the notes after them."], "results": {"r²SCAN": {"specific_resistance_fOhm_m2": 26.2, "conductance_per_fOhm_m2": 0.02969, "perfect_crystal's_ballistic_conductance_per_fOhm_m2": 0.133, "percent_of_channels_reflected": 77.7, "program's_estimate_of_the_k_sum's_error_in_the_conductance_percent": 0.8}, "PBEsol": {"specific_resistance_fOhm_m2": 23.8, "conductance_per_fOhm_m2": 0.03236, "perfect_crystal's_ballistic_conductance_per_fOhm_m2": 0.14, "percent_of_channels_reflected": 76.9, "program's_estimate_of_the_k_sum's_error_in_the_conductance_percent": 0.8}, "LAK": {"specific_resistance_fOhm_m2": 26.7, "conductance_per_fOhm_m2": 0.02903, "perfect_crystal's_ballistic_conductance_per_fOhm_m2": 0.13, "percent_of_channels_reflected": 77.6, "program's_estimate_of_the_k_sum's_error_in_the_conductance_percent": 1.0}, "PBEsol+SOC": {"specific_resistance_fOhm_m2": 24.9, "conductance_per_fOhm_m2": 0.03096, "perfect_crystal's_ballistic_conductance_per_fOhm_m2": 0.135, "percent_of_channels_reflected": 77.0, "program's_estimate_of_the_k_sum's_error_in_the_conductance_percent": 0.8}}, "range_across_methods_as_percent_of_their_mean": 11.7, "resistivity_that_one_such_boundary_across_a_line_every_10_nm_would_add_uOhm_cm": {"r²SCAN": 262, "PBEsol": 238, "LAK": 267, "PBEsol+SOC": 249}, "copper_calculated_likewise": {"boundary": "Σ5 (210)[001] symmetric tilt boundary", "specific_resistance_fOhm_m2": {"r²SCAN": 0.142, "PBEsol": 0.14, "LAK": 0.146}, "this_boundary's_over_that": {"r²SCAN": 180, "PBEsol": 170, "LAK": 180}}, "the_boundary": {"about": "In r²SCAN, for the clean boundary in the periodic bicrystal. A bond joins unlike atoms within 3.27 Å. An atom is disturbed if its neighbours lie, as a root mean square, over a tenth of the shortest bond from their places in either grain.", "lattice_constants_A": [3.212, 3.212, 7.804], "energy_J_m2": 2.009, "excess_volume_A3_per_A2": 0.22, "repeat's_area_A2": 51.9, "the_boundary's_plane_is": "no mirror or glide plane", "disturbed_atoms_per_nm2": 46.2, "net_bonds_missing_per_nm2": 13.5, "shortest_distances_A": {"bicrystal": {"Si–Si": 2.25, "Si–W": 2.45, "W–W": 2.72}, "bulk": {"Si–Si": 2.58, "Si–W": 2.61, "W–W": 3.21}}}, "its_electrons": {"method": "r²SCAN", "percent_reflected_at_0.15_eV_below_the_Fermi_level_at_it_and_0.15_eV_above": [74, 78, 73]}, "structure": {"repeat_in_the_plane_A": [[8.4388, 0.0, 0.0], [-1.7749, 6.1531, 0.0]], "lower_crystal": {"fills_the_heights_below_A": 3.087, "vectors_A": [[-1.7749, 6.1531, 0.0], [-8.4388, 0.0, 0.0], [1.2223, 2.867, 0.7751]], "atoms_A": [["W", 7.172, 4.836, 6.058], ["Si", 4.756, 5.796, 6.317], ["Si", 2.372, 6.743, 6.573]]}, "atoms_between_A": [["Si", 6.531, 0.481, 3.211], ["Si", 4.145, 1.429, 3.466], ["W", 1.73, 2.389, 3.734], ["Si", -0.687, 3.349, 3.987], ["Si", 5.368, 4.297, 4.245], ["W", 2.954, 5.256, 4.509], ["Si", 2.312, 0.06, 4.759], ["Si", -0.075, 1.007, 5.018], ["W", 5.949, 1.974, 5.281], ["Si", 3.534, 2.931, 5.544], ["Si", 1.151, 3.877, 5.794], ["W", -1.268, 4.839, 6.061], ["Si", 4.754, 5.805, 6.327], ["Si", 4.153, 0.59, 6.572], ["W", 1.735, 1.544, 6.826], ["Si", -0.696, 2.513, 7.082], ["Si", 5.36, 3.458, 7.346], ["W", 2.951, 4.415, 7.617], ["Si", 0.546, 5.391, 7.855], ["Si", 8.348, 0.177, 8.12], ["W", 5.956, 1.137, 8.38], ["Si", 3.56, 2.079, 8.651], ["Si", 1.169, 2.982, 8.838], ["W", 7.152, 4.012, 9.152], ["Si", 4.711, 4.975, 9.457], ["Si", 2.404, 5.944, 9.723], ["W", 1.716, 0.688, 9.942], ["Si", 7.752, 1.724, 10.226], ["Si", 5.377, 2.695, 10.55], ["Si", 0.633, 4.455, 10.663], ["W", 2.954, 3.541, 10.677], ["Si", 6.395, 5.523, 11.145], ["W", 5.919, 0.433, 11.513], ["Si", 3.564, 1.236, 11.728], ["Si", 1.069, 2.34, 12.043], ["W", 7.308, 3.439, 12.179], ["Si", -0.008, 5.779, 12.446], ["Si", 2.587, 4.125, 13.053], ["W", 4.879, 2.919, 13.282], ["Si", 7.105, 1.386, 13.513], ["W", 3.708, 0.146, 14.049], ["Si", 4.42, 5.325, 14.08], ["Si", 1.278, 1.075, 14.092], ["Si", 6.724, 4.344, 14.53], ["W", 0.729, 3.378, 14.786], ["Si", 3.123, 2.466, 15.06], ["Si", 5.487, 1.461, 15.346], ["W", 7.915, 0.468, 15.651], ["Si", 0.134, 5.65, 15.864], ["Si", 2.541, 4.75, 16.06], ["W", 4.949, 3.77, 16.352], ["Si", 7.344, 2.829, 16.582], ["Si", 1.304, 1.889, 16.866], ["W", 3.703, 0.901, 17.133], ["Si", 4.332, 6.081, 17.403], ["Si", 6.74, 5.133, 17.669], ["W", 0.723, 4.184, 17.896], ["Si", 3.131, 3.229, 18.169], ["Si", 5.515, 2.291, 18.4], ["W", 7.929, 1.317, 18.673], ["Si", 1.909, 0.364, 18.934], ["Si", 2.515, 5.569, 19.195], ["W", 4.931, 4.607, 19.455], ["Si", 7.352, 3.641, 19.71], ["Si", 1.296, 2.695, 19.966], ["W", 3.712, 1.74, 20.227], ["Si", 6.126, 0.779, 20.484], ["Si", -1.701, 5.985, 20.743], ["W", 0.713, 5.024, 20.998], ["Si", 3.129, 4.065, 21.265], ["Si", 5.516, 3.115, 21.52], ["W", -0.508, 2.157, 21.775], ["Si", 1.907, 1.197, 22.041]], "upper_crystal": {"fills_the_heights_above_A": 22.163, "vectors_A": [[1.7749, -6.1531, 0.0], [8.4388, 0.0, 0.0], [-1.2223, -2.867, 0.7751]], "atoms_A": [["W", -0.508, 1.317, 18.675], ["Si", 1.908, 0.357, 18.935], ["Si", 4.292, -0.59, 19.191]]}}, "notes_on_the_results": {"doubts": ["In r²SCAN, PBEsol, LAK and PBEsol+SOC: a crystal has few channels. ", "In PBEsol+SOC: the program didn't reach its target for the k-points."]}, "run_times": ["r²SCAN relaxation between two leads, in our DFT code (127 atoms): 15 s on one H200.", "r²SCAN transmission in our DFT code (267 atoms): 5,575 s on one H200.", "PBEsol transmission in our DFT code (267 atoms): 5,421 s on one H200.", "transmission in our DFT code, with no result as it passed its time limit: 7,204 s on one H200.", "LAK transmission in our DFT code, in which at least one calculation stopped for want of memory (267 atoms): 767 s on 32 vCPUs (AMD EPYC).", "LAK transmission in our DFT code (267 atoms): 516 s on one H200.", "PBEsol+SOC transmission in our DFT code (267 atoms): 3,622 s on one H200."]}